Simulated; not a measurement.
{"formula": "Ti3CoAl3Ge2", "space_group": "P-62m", "property": "magnetocrystalline anisotropy and orbital moments", "method": {"name": "r²SCAN with spin–orbit coupling, in the projected form, by second variation, summed by tetrahedra, without the spins' canting", "program": "dft", "known_error": "On 20 ferromagnetic metals in our tests, given their measured structures and orders, it had the measured easy direction for 16 and the anisotropy constant within a factor of two for 10, but another order can reverse its sign. r²SCAN has no unique form for spins that can tilt. On 60 random magnets with small cells, in the DFT code but with smearing, older PAW data and coarser k-meshes, the spin–orbit part in its multicollinear form, which we trust less, differed from the projected form's by a median of 21%, and had the other sign for 6."}, "notes": ["The anisotropy is for 0 K, and includes the dipolar energy. We haven't tested the orbital moments against measurements.", "The remaining notes are on the crystal's structure and ground state.", "r²SCAN puts the magnetic metals Cr, Fe and Co too low in energy beside many of their compounds, so one that has been made can seem unstable, most of all where that element is among its competing phases.", "r²SCAN can give a metal moments that are too large, or that the real one lacks, and can choose the wrong order."], "values": {"anisotropy_constant_MJ_per_m3": -0.088, "anisotropy_energy_meV_per_magnetic_atom": -0.074, "easy_plane_at_right_angles_to": "c", "direction_is_clear_of_the_k_point_error": true, "spin_magnetisation_T": 0.18, "orbital_moments_μB": {"spins along c": {"Ti": -0.006, "Co": 0.026}, "spins along a": {"Ti": -0.005, "Co": 0.035}}}, "structure": {"cell": {"a": 6.502, "c": 3.701}, "sites": [["Ti", "3f", 0.3914, 0, 0], ["Co", "1a", 0, 0, 0], ["Al", "3g", 0.7608, 0, 0.5], ["Ge", "2d", "1/3", "2/3", 0.5]], "relaxed_in": "r²SCAN", "starting_structure": "a calculated one from the Alexandria database"}, "ground_state": {"method": "r²SCAN", "program": "dft", "energy_above_hull_meV_per_atom": 70, "magnetic_order": "ferromagnetic"}, "notes_on_the_results": {"notes": ["Spin–orbit coupling is added to the collinear state by second variation. In r²SCAN the spin moments within atomic spheres are Ti 0.34, Co 0.75 μB. The magnetic atoms are taken to be those of Co.", "The spins lie in the plane at right angles to c. Along c they cost 0.074 meV per magnetic atom more, so K = −0.088 MJ/m³, to within about 0.015 from the k-points and how they are summed.", "In meV per magnetic atom, the energy along a less that along c is made of −0.076 from spin–orbit coupling in second variation with smearing, +0.004 from removing the smearing and −0.003 from the dipolar fields between the atoms (without a sample's shape). Half the change in each element's spin–orbit energy is Ti −0.023, Co −0.055, Al −0.001, Ge +0.004. That splits what two elements cause together equally between them, and would add up to the first part if second order were exact.", "Orbital moments are means over a site's atoms, projected on orthogonalised (Löwdin) atomic orbitals, in second variation, and positive where parallel to the atom's spin.", "The anisotropy field 2|K|/M would be 1.26 T, but no field, magnetic hardness or energy product is given as a value where μ₀M is under 0.2 T.", "The dipolar part is summed over the spin density of the run without spin–orbit coupling. It leaves out each atom's field on itself, taking an atom to be all the points that lie nearest to it.", "In its projected form, r²SCAN sees the spin density only along the direction that is being tested, so a tilt of the spins away from that direction has no exchange field. Symmetry lets the spins cant when they lie along some of these directions. The projected form leaves out the energy of that canting, which can exceed the whole anisotropy, and reverse its sign.", "The finest k-mesh has 2,880 points. The directions' energies are summed on it by tetrahedra, which have no smearing but converge more slowly with the k-mesh. The density, the spin and orbital moments and the elements' shares have a Gaussian smearing of 0.1 eV. The PAW data and the cutoff, of 561 eV, are the defaults of the DFT code."]}, "run_times": {"this_property": ["r²SCAN single point (9 atoms, 360 k-points, spin-polarised): 28 s on 4 vCPUs (Intel Xeon).", "NumPy and SciPy, dipolar sum over the spin density: 4 s on 4 vCPUs (Intel Xeon).", "r²SCAN single point with force-theorem magnetic anisotropy, continued from the converged state (9 atoms, 360 k-points, 2,880-point k-mesh for the non-self-consistent bands, spin-polarised): 2.7 min on 4 vCPUs (Intel Xeon).", "Together these used 13 vCPU-minutes."]}}